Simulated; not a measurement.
{"formula": "NiPdTe3", "space_group": "Pm", "property": "relaxed structure and formation energy", "method": {"name": "r²SCAN", "program": "dft", "known_error": "On compounds other than oxides and halides in our tests, it missed measured formation enthalpies by 0.06 eV per atom and volumes by 1.6% on average. Its competing phases and elements may have used any of our builds. Put on one zero, their energies agreed within 0.13 meV per atom in nine of ten, but about one magnetic run in fifty ended in another state."}, "notes": ["A learned potential took the relaxation's first steps, and DFT finished it. No distortion of lower symmetry was looked for, except any that an order of spins or orbitals brings, so the crystal may be unstable against one.", "The values with spin–orbit coupling rest on a further run, with no atom moved. All the others leave it out.", "The hull is built from a list of measured and predicted phases of these elements, in the same method. Most of those were relaxed by a learned potential and then loosely by DFT, which in a few left the potential's cell as it was.", "In our tests the cohesive energies of 22 transition metals missed by 0.4 eV per atom on average, and a compound carries its elements' errors in proportion.", "The states at the Fermi level are averaged over about 0.1 eV.", "A label such as Te1 counts that element's sites, in the structure's order.", "The formation energy is relative to ferromagnetic fcc Ni, fcc Pd (ferromagnetic in r²SCAN, unlike the real metal; the moments lower that metal by about 10 meV per Pd atom) and trigonal Te.", "Our list of phases has no other structure of this formula, so none was compared."], "values": {"formation_energy_eV_per_atom": -0.197, "energy_above_hull_meV_per_atom": 91, "cohesive_energy_eV_per_atom": 3.31, "band_gap_eV": 0.0, "states_at_fermi_level_per_eV_per_atom": 0.48, "unenhanced_sommerfeld_coefficient_mJ_per_K2_per_mol_of_atoms": 1.12, "density_g_per_cm3": 7.69, "volume_Å3_per_atom": 23.65, "magnetic_order": "none", "formation_energy_with_spin_orbit_eV_per_atom": -0.192, "band_gap_with_spin_orbit_eV": 0.0, "states_at_fermi_level_with_spin_orbit_per_eV_per_atom": 0.48, "dimensions_of_bonding": 3, "is_polar": true, "nearest_neighbours_Å": {"Ni–Te": 2.5, "Pd–Te": 2.62}, "neighbours": {"Ni": "5 Te (1 at 2.50 and 4 at 2.54 Å) and 2 Pd at 3.10 Å [NiTe₅ square pyramid]", "Pd": "5 Te (1 at 2.62, 2 at 2.67 and 2 at 2.79 Å) and 2 Ni at 3.10 Å", "Te1": "1 Ni at 2.50 Å and 2 Pd at 2.67 Å", "Te2": "2 Ni at 2.54 Å and 1 Pd at 2.62 Å", "Te3": "2 Ni at 2.54 Å and 2 Pd at 2.79 Å"}, "shortest_distances_of_other_pairs_Å": {"Ni–Ni": 3.77, "Pd–Pd": 3.77}, "lowest_mixture_of_other_formulas": [{"formula": "Ni2PdTe4", "space_group": "Fd-3m", "share_of_atoms": 0.7, "formation_energy_eV_per_atom": -0.268, "structure_is_from": "Alexandria"}, {"formula": "PdTe2", "space_group": "P-3m1", "share_of_atoms": 0.3, "formation_energy_eV_per_atom": -0.334, "structure_is_from": "the Materials Project"}], "energy_above_that_mixture_meV_per_atom": 91}, "structure": {"cell": {"a": 5.519, "b": 3.77, "c": 6.197, "beta": 113.47}, "sites": [["Ni", "1a", 0, 0, 0], ["Pd", "1b", 0.4479, 0.5, 0.3118], ["Te", "1a", 0.5756, 0, 0.643], ["Te", "1b", 0.2012, 0.5, 0.8521], ["Te", "1b", 0.914, 0.5, 0.2359]], "relaxed_in": "r²SCAN", "before_relaxation": {"source": "a calculated one from the Alexandria database", "space_group": "Pm", "cell": {"a": 5.546, "b": 3.785, "c": 6.16, "beta": 113.58}, "sites": [["Ni", "1a", 0, 0, 0], ["Pd", "1b", 0.4359, 0.5, 0.3073], ["Te", "1a", 0.5661, 0, 0.6444], ["Te", "1b", 0.1946, 0.5, 0.8386], ["Te", "1b", 0.9034, 0.5, 0.2334]]}}, "notes_on_the_results": {"notes": ["Through its 5 Te, Ni shares edges with 2 Ni and 2 Pd, and corners with 4 Pd. Through its 5 Te, Pd shares edges with 2 Ni, and corners with 4 Ni and 4 Pd (Pd–Te–Pd 90 to 162°).", "No lower state came from starting with parallel or opposed spins."]}, "run_times": {"relaxation_and_ground_state": ["The learned potential PET-OMat, first guess at the structure, which DFT may not use (5 atoms): 9 s on 4 vCPUs (Intel Xeon).", "r²SCAN single point, 8 runs (5 atoms): from 8 s (288 k-points, light settings) to 19 s (770 k-points) on 4 vCPUs (AMD EPYC), summing to 99 s.", "r²SCAN single point, 4 runs (10 atoms, spin-polarised, light settings): from 18 s (135 k-points) to 29 s (144 k-points) on 16 vCPUs (Intel Xeon), summing to 93 s.", "r²SCAN relaxation (5 atoms, 336 k-points, 6 steps): 17 s on 16 vCPUs (Intel Xeon).", "r²SCAN single point with band energies (5 atoms, 378 k-points, bands at 516 k-points): 24 s on 16 vCPUs (Intel Xeon).", "r²SCAN single point with density of states (5 atoms, 160 k-points, 1,280-point k-mesh for the density of states): 20 s on 4 vCPUs (AMD EPYC).", "r²SCAN+SOC single point with density of states (5 atoms, 160 k-points, 1,280-point k-mesh for the density of states): 20 s on 16 vCPUs (AMD EPYC).", "Together these used 50 vCPU-minutes."]}}